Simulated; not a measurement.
{"formula": "CaHfN2", "space_group": "R-3m", "property": "large polarons", "method": {"name": "r²SCAN, by Fröhlich's model and Feynman's solution of it, from the band masses, the Born charges and the vibrations at Γ", "program": "dft", "known_error": "In our tests on six simple semiconductors and halides, the electrons' coupling lay within 20% of the value that follows from measurements in five (listed by Devreese, arXiv:cond-mat/0004497) and was half of it in CuCl (whose measured phonon we took from memory), and holes, edges of d or f bands and compounds of Pb, Bi or Po weren't tested."}, "notes": ["Spin–orbit coupling is left out. Where an edge is made of the levels of Hf, other than s levels, it can change that carrier's mass severalfold, and the other values change with the mass.", "Masses are in electron masses, at the polar phonons' energy from each band edge, and α is the Fröhlich coupling. The model leaves out short-range forces, which can trap a carrier whatever its α.", "Here k is in the reciprocal vectors of the cell that is given."], "caution": "Some of these results are doubtful; see the notes after them.", "structure": {"cell": {"a": 3.279, "c": 16.746}, "sites": [["Ca", "3a", 0, 0, 0], ["Hf", "3b", 0, 0, 0.5], ["N", "6c", 0, 0, 0.2376]], "relaxed_in": "r²SCAN", "starting_structure": "a calculated one from the Materials Project"}, "values": {"electron_frohlich_coupling": 0.883, "electron_polaron_binding_meV": 63, "electron_polaron_mass_m_e": 0.36, "hole_frohlich_coupling": 1.05, "hole_polaron_binding_meV": 75, "hole_polaron_mass_m_e": 0.61, "mean_longitudinal_polar_phonon_meV": 70}, "ground_state": {"method": "r²SCAN", "program": "dft", "energy_above_hull_meV_per_atom": 0, "magnetic_order": "none"}, "notes_on_the_results": {"notes": ["ε∞ is 8.10 and ε₀ is 62.9, and 1/ε∞ − 1/ε₀, as a mean over directions, is 0.107. The longitudinal polar modes that screen most lie at about 76 meV.", "Electrons, at the zone-boundary point k = (0, 0.5, 1): the conductivity mass is 0.30, and α uses ⟨√m⟩² = 0.35. Summed over the polar modes, α is 0.88, and with a mean phonon of 70 meV the length √(ħ/2mω) is 12.5 Å. The polaron is bound by 63.0 meV, and its mass is 0.36. With the band's anisotropy, the coupling is taken to add to the polaron's mass as α = 1.04 would in a round band. By direction and band, the masses run from about 0.21 to 1.4 or more, so one mass stands for them only roughly.", "Holes, at Γ: the conductivity mass is 0.50, and α uses ⟨√m⟩² = 0.49, over 2 bands. Summed over the polar modes, α is 1.05, and with a mean phonon of 70 meV the length √(ħ/2mω) is 10.5 Å. The polaron is bound by 75.4 meV, and its mass is 0.61. By direction and band, the masses run from about 0.22 to 1.1 or more, so one mass stands for them only roughly.", "With so narrow a calculated gap, ε∞ and a light band's mass can be far off, and the polarons' values with them.", "The remaining notes are on the crystal's structure and ground state.", "At its size, the gap in r²SCAN is typically 20 to 40% too narrow, by our tests, and can be under half the real one."]}, "run_times": {"this_property": ["r²SCAN DFPT Γ-point phonons, permittivity and Born charges with their ground state (4 atoms, 256 k-points, 864-point k-mesh for the density and further k-points of its own for the field's response): 59 s on 4 vCPUs (AMD EPYC).", "r²SCAN single point with band energies, 2 runs (4 atoms, 500 k-points): 6 s (bands at 56 k-points) and 7 s (bands at 98 k-points) on 4 vCPUs (AMD EPYC).", "Together these used 4.8 vCPU-minutes."]}}